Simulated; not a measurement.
{"formula": "Y2O2(CN2)", "space_group": "P6_3/mmc", "property": "orbital make-up of the electronic states", "method": {"name": "r²SCAN, with Löwdin's projections of the states", "program": "our DFT code", "known_error": "In our tests on 61 crystals, our DFT code and VASP agreed within 0.05 eV on a centre and 1 point on a share nine times in ten, but another choice of orbitals often changes a share by 10 to 60% of itself, and typically moves a centre by 0.1 eV, or by 0.3 for an early metal's d and 0.7 for a metal's p."}, "notes": ["Our DFT code projects the states on free atoms' orbitals, made orthogonal by Löwdin's method, and our own script averages over energy, so counts and shares are approximate.", "A shell's centre is the mean energy of the middle 80% of its filled states, over all its element's atoms, and its marks are the means around their 10% and 90% points. Its count includes its share of the bonds, so a formally empty shell has one too.", "What a shell has below the lowest energy that is counted, as in the 2s bands of N, O and F, is left out, so its count can be short.", "Energies are from the valence-band top, and states are counted down to −12 eV. A shell may have gaps between its marks, so its centre is a mean and needn't be a level. Weight in a distant band can pull a mark far out, and the centre too.", "The shares of the highest filled and the lowest empty state are means over any states that are degenerate with them. Those within 0.3 eV can differ, since a flatter band nearby can outweigh that state.", "The d shell of Y is wide enough to take in part of the neighbours' states, so its weight in the filled states can be too high.", "The remaining notes are on the crystal's structure and ground state.", "The gap in r²SCAN is typically 20 to 30% too narrow, by our tests."], "caution": "Some of these results are doubtful; see the notes after them.", "structure": {"cell": {"a": 3.707, "c": 16.367}, "sites": [["Y", "4f", "1/3", "2/3", 0.0887], ["C", "2b", 0, 0, 0.25], ["O", "4f", "1/3", "2/3", 0.5516], ["N", "4e", 0, 0, 0.175]], "relaxed_in": "r²SCAN", "starting_structure": "a calculated one from the Materials Project"}, "values": {"filled_shells": {"Y 4d": {"electrons_per_atom": 1.2, "centre_eV": -2.82, "lower_mark_eV": -5.2, "upper_mark_eV": -1.1}, "C 2p": {"electrons_per_atom": 1.9, "centre_eV": -4.53, "lower_mark_eV": -5.1, "upper_mark_eV": -3.8}, "O 2p": {"electrons_per_atom": 4.9, "centre_eV": -2.08, "lower_mark_eV": -3.1, "upper_mark_eV": -0.9}, "N 2p": {"electrons_per_atom": 4.0, "centre_eV": -2.91, "lower_mark_eV": -5.6, "upper_mark_eV": -0.3}}, "shares_within_0.3_eV_of_the_valence_band_top_percent": {"N 2p": 74, "O 2p": 20, "Y 4d": 3, "the rest": 2}, "shares_within_0.3_eV_of_the_conduction_band_bottom_percent": {"Y 4d": 44, "O 2p": 5, "N 2p": 1, "the rest": 50}, "shares_of_the_highest_filled_state_percent": {"N 2p": 81, "O 2p": 16, "Y 4d": 1, "the rest": 2}, "shares_of_the_lowest_empty_state_percent": {"Y 4d": 29, "O 2p": 5, "the rest": 66}}, "ground_state": {"method": "r²SCAN", "program": "our DFT code", "energy_above_hull_meV_per_atom": 0, "magnetic_order": "none"}, "notes_on_the_results": {"notes": ["The rest of the states lies in shells that aren't named, such as most elements' outer s, or in no orbital, as between the atoms. At the conduction-band bottom it is so large that the named shells are a poor description. Most metals' empty p shells aren't projected on, so their neighbours' counts and shares take in part of that weight."]}, "run_times": {"this_property": ["Our DFT code, r²SCAN single point with density of states (14 atoms, 192 k-points, 1,156-point k-mesh for the density of states): 10 s on 16 vCPUs (AMD EPYC)."]}}